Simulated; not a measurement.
{"formula": "FePd4Au3", "space_group": "P4/mmm", "property": "orbital make-up of the electronic states", "method": {"name": "r²SCAN, with Löwdin's projections of the states", "program": "our DFT code", "known_error": "In our tests on 61 crystals, our DFT code and VASP agreed within 0.05 eV on a centre and 1 point on a share nine times in ten, but another choice of orbitals often changes a share by 10 to 60% of itself, and typically moves a centre by 0.1 eV, or by 0.3 for an early metal's d and 0.7 for a metal's p."}, "notes": ["Our DFT code projects the states on free atoms' orbitals, made orthogonal by Löwdin's method, and our own script averages over energy, so counts and shares are approximate.", "A shell's centre is the mean energy of the middle 80% of its filled states, over all its element's atoms, and its marks are the means around their 10% and 90% points. Its count includes its share of the bonds, so a formally empty shell has one too.", "Energies are from the Fermi level, and states are counted down to −12 eV. A shell may have gaps between its marks, so its centre is a mean and needn't be a level. Weight in a distant band can pull a mark far out, and the centre too.", "Densities of states are of both spins, and are converged to about 5%, except beside narrow peaks and in dips. Those at the Fermi level are averaged over about 0.1 eV, so beside a steep edge they take in its tail.", "The rest of the states lies in shells that aren't named, such as most elements' outer s, or in no orbital, as between the atoms. Most metals' empty p shells aren't projected on, so their neighbours' counts and shares take in part of that weight.", "These states are calculated without spin–orbit coupling, which would split Au 5d.", "The remaining notes are on the crystal's structure and ground state.", "r²SCAN puts the magnetic metals Cr, Fe and Co too low in energy beside many of their compounds, so one that has been made can seem unstable, most of all where that element is among its competing phases.", "r²SCAN can give a metal moments that are too large, or that the real one lacks, and can choose the wrong order."], "caution": "The crystal's structure or ground state is in some doubt; see the notes after the results.", "values": {"filled_shells": {"Fe 3d": {"electrons_per_atom": 6.4, "centre_eV": -3.89, "lower_mark_eV": -5.6, "upper_mark_eV": -1.2}, "Pd 4d": {"electrons_per_atom": 9.4, "centre_eV": -2.54, "lower_mark_eV": -5.1, "upper_mark_eV": -0.7}, "Au 5d": {"electrons_per_atom": 9.7, "centre_eV": -3.98, "lower_mark_eV": -5.6, "upper_mark_eV": -1.5}}, "states_at_the_fermi_level_per_eV_per_atom": 0.48, "mean_states_per_eV_per_atom_in_ranges_from_the_fermi_level": {"−1.5 to 0 eV": 1.29, "−0.3 to 0 eV": 0.61, "0 to 0.3 eV": 0.45, "0 to 1.5 eV": 0.5}, "shares_at_the_fermi_level_percent": {"Pd 4d": 45, "Fe 3d": 18, "Au 5d": 11, "the rest": 26}, "states_at_the_fermi_level_per_eV_per_atom_of_its_element": {"Fe 3d": 0.67, "Pd 4d": 0.43, "Au 5d": 0.15}}, "structure": {"cell": {"a": 2.888, "c": 14.994}, "sites": [["Fe", "1a", 0, 0, 0], ["Pd", "2h", 0.5, 0.5, 0.1066], ["Pd", "2h", 0.5, 0.5, 0.3701], ["Au", "1b", 0, 0, 0.5], ["Au", "2g", 0, 0, 0.2409]], "relaxed_in": "r²SCAN", "starting_structure": "a calculated one from the Alexandria database"}, "ground_state": {"method": "r²SCAN", "program": "our DFT code", "energy_above_hull_meV_per_atom": 10, "magnetic_order": "ferromagnetic", "kind_of_order_is_decided_in_this_method": false}, "notes_on_the_results": {"notes": ["Within 1.5 eV of the Fermi level the density of states, per eV and atom and averaged over about 0.1 eV, is highest (1.82) at the lower end of that range. Within 1.5 eV of the Fermi level it is lowest (0.41) at +0.30 eV.", "The remaining notes are on the crystal's structure and ground state.", "The crystal lies 10 meV per atom above another structure of this formula, one built by analogy with a form of FePd₄Cu₃, in space group P4/mmm too but with its atoms arranged differently.", "The magnetic order is undecided, since the lowest states are too close to rank with confidence."]}, "run_times": {"this_property": ["Our DFT code, r²SCAN single point with density of states (8 atoms, 432 k-points, 2,645-point k-mesh for the density of states, spin-polarised): 34 s on 16 vCPUs (AMD EPYC)."]}}